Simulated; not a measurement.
{"formula": "CdZnSe2", "space_group": "P-4m2", "property": "a calculation that gave no result", "of": {"calculation": "a search for hops corrected by DFT", "settings": {"ion": "Zn", "by": "interstitial", "directions": 1}}, "method": {"name": "a search for hops corrected by DFT, for the crystal as relaxed in r²SCAN+rVV10", "program": "UPET 0.3.1, and the DFT code"}, "notes": ["The remaining notes are on the crystal's structure and ground state.", "The gap in r²SCAN+rVV10 is typically 20 to 30% too narrow, by our tests."], "structure": {"cell": {"a": 4.125, "c": 5.939}, "sites": [["Cd", "1a", 0, 0, 0], ["Zn", "1c", 0.5, 0.5, 0.5], ["Se", "2g", 0, 0.5, 0.2739]], "relaxed_in": "r²SCAN+rVV10", "starting_structure": "a calculated one from the Materials Project"}, "ground_state": {"method": "r²SCAN+rVV10", "program": "dft", "energy_above_hull_meV_per_atom": 14, "magnetic_order": "none"}, "notes_on_the_results": {"notes": ["No barrier is given for interstitial Zn, since DFT didn't settle the interstitial in 10 steps from the learned potential's structure. The search ran in the learned potential PET-MAD, in a supercell of 64 atoms that repeats every 11.9 Å, with the crystal's lattice held. The interstitial is made by adding Zn²⁺, against a uniform background charge. As the potential relaxes it in this supercell, without DFT, the interstitial can rest in several forms. Form A is at (0.00, 0.00, 0.50), with 4 Se at 2.46 Å and 2 Cd at 3.13 Å. Form B, which is 0.25 eV higher, is at (0.50, 0.50, 0.00), with 4 Se at 2.54 Å and 4 Cd at 3.11 Å. Form C, which is 0.63 eV higher, is at (0.46, 0.00, 0.29), with 3 Se at 2.64 to 2.78 Å and 2 Cd at 2.73 Å. In r²SCAN+rVV10, form A is the lowest, and form C is 0.14 eV higher and form B is 0.28 eV higher. As DFT relaxed form C, an atom moved 1.9 Å, so its energy may be another form's. Energies are counted from the interstitial's lowest form, and the potential's values, in the same supercell, are in brackets. Those values, all of the potential's other figures below and the lengths of the hops come from structures that the potential relaxed and DFT didn't. The interstitial's hop calculated in r²SCAN+rVV10 is one from form A to form C, of 2.27 Å along ⟨201⟩, with its saddle at 0.83 eV (0.66). DFT's steps broke off before they had settled the form that is 0.14 eV higher, so that energy is only the last step's, and is no result. For the lowest interstitial, DFT's energy is that of a structure which the potential relaxed and DFT didn't. The potential's own energies, on structures that it relaxed and DFT didn't, give 0.66 eV in this supercell. Taken as they stand, DFT's give a path in the ab plane at 0.83 eV. That figure comes from a run that broke down, so it is no result. The potential's own figures are also in doubt, since the interstitial's forms shift against each other by 0.64 eV between supercells of 64 and 256 atoms. Within one search, any second potential only recalculates the energies, with no atom moved, and its figures aren't given here.", "The remaining notes are on the crystal's structure and ground state.", "Another structure of this formula, one built by analogy in space group I-42d, lies 10 meV per atom below the crystal."]}, "run_times": {"this_calculation": ["The learned potential PET-MAD, relaxations and nudged elastic bands for an interstitial's hops, then single points of the smaller cell in PET-OMat (65 atoms, at least 6 paths, minima and saddles relaxed again with 257 atoms): 8.5 min on 16 vCPUs (AMD EPYC).", "The learned potential PET-MAD, finite-difference Hessian to precondition DFT's steps, 4 runs (65 atoms): 50 to 53 s each on 4 vCPUs (AMD EPYC), summing to 3.4 min.", "r²SCAN+rVV10 single point, 21 runs (65 atoms, 1 k-point, charged cell): 31 to 60 s each on 4 vCPUs (AMD EPYC), summing to 15 min.", "Together these used 3.5 vCPU-hours."]}}